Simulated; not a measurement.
{"series": "The resistance that guests add to the (112)[1-10] symmetric tilt boundary of MoSi2 (C11b)", "what_changes": "the guest", "about": "These values are gathered from the members' own records, and the series may have further members that aren't given here. A pair of members is compared in the methods that have both. The methods disagree on it if two put it in opposite orders, each by more than any stated margin, and it's otherwise too close to tell if one is within that margin. Signs are counted likewise. A percentage is null where the mean size is within the margin. Agreement between methods doesn't show that they're right.", "quantities": [{"quantity": "the added specific resistance at 1.22 guests per nm², in fΩ m²", "methods_and_checks": [{"for": ["Ag in place of Mo", "Ag in place of Si", "Al in place of Mo", "Al in place of Si", "B as an interstitial", "B in place of Si", "Cl in place of Mo", "Cl in place of Si", "Co in place of Mo", "Cu in place of Mo", "Cu in place of Si", "F as an interstitial", "H as an interstitial", "Mg in place of Mo", "Mg in place of Si", "Mo in place of Si", "N as an interstitial", "Ni in place of Mo", "Ni in place of Si", "O as an interstitial", "P in place of Mo", "P in place of Si", "Ru in place of Mo", "Ru in place of Si", "S in place of Mo", "S in place of Si", "Si in place of Mo", "Sn in place of Mo", "Sn in place of Si", "Ta in place of Mo", "Ta in place of Si", "Ti in place of Mo", "Ti in place of Si", "W in place of Mo", "W in place of Si", "Zn in place of Mo", "Zn in place of Si"], "about": "Landauer transmission from plane-wave DFT, in r²SCAN, PBEsol and LAK (the meta-GGA of Lebeda, Aschebrock and Kümmel), across one flat, ordered boundary that r²SCAN relaxed from potentials' proposals. The resistance leaves out the perfect crystals' ballistic one. We found no usable measurement of what a known amount of an impurity adds to a boundary's resistance. On elemental metals' clean boundaries this method missed its lab check, as in earlier studies, since real polycrystals resisted up to several times as much. The guests are an ordered array, relaxed from the lowest site that a dilute search found."}, {"for": ["Co in place of Si", "Mn in place of Mo", "Mn in place of Si"], "about": "The resistance leaves out the perfect crystals' ballistic one. We found no usable measurement of what a known amount of an impurity adds to a boundary's resistance. On elemental metals' clean boundaries this method missed its lab check, as in earlier studies, since real polycrystals resisted up to several times as much. The guests are an ordered array, relaxed from the lowest site that a dilute search found."}], "members": [{"member": "Ag in place of Mo", "note": "The clean boundary has 14.8 fΩ m² in r²SCAN. In r²SCAN and PBEsol and LAK this cell or the clean one lacks the second, refined self-consistent run, so their difference is less sure. That matters more in this crystal. In the transmission's longer slab r²SCAN leaves a force of 0.11 eV/Å on a relaxed atom. In r²SCAN, PBEsol and LAK: a crystal has few channels. ", "r²SCAN": -4.0, "PBEsol": -3.8, "LAK": -4.3}, {"member": "Ag in place of Si", "note": "The clean boundary has 14.8 fΩ m² in r²SCAN. In r²SCAN and PBEsol and LAK this cell or the clean one lacks the second, refined self-consistent run, so their difference is less sure. That matters more in this crystal. In the transmission's longer slab r²SCAN leaves a force of 0.11 eV/Å on a relaxed atom. In r²SCAN, PBEsol and LAK: a crystal has few channels. ", "r²SCAN": 1.1, "PBEsol": 0.9, "LAK": 1.9}, {"member": "Al in place of Mo", "note": "The clean boundary has 14.8 fΩ m² in r²SCAN. In r²SCAN and PBEsol and LAK this cell or the clean one lacks the second, refined self-consistent run, so their difference is less sure. That matters more in this crystal. In the transmission's longer slab r²SCAN leaves a force of 0.11 eV/Å on a relaxed atom. In r²SCAN, PBEsol and LAK: a crystal has few channels. ", "r²SCAN": -5.5, "PBEsol": -4.7, "LAK": -5.8}, {"member": "Al in place of Si", "note": "The clean boundary has 14.8 fΩ m² in r²SCAN. In r²SCAN and PBEsol and LAK this cell or the clean one lacks the second, refined self-consistent run, so their difference is less sure. That matters more in this crystal. In the transmission's longer slab r²SCAN leaves a force of 0.10 eV/Å on a relaxed atom. In r²SCAN, PBEsol and LAK: a crystal has few channels. ", "r²SCAN": 3.2, "PBEsol": 2.6, "LAK": 4.5}, {"member": "B as an interstitial", "note": "The clean boundary has 14.8 fΩ m² in r²SCAN. In r²SCAN and PBEsol and LAK this cell or the clean one lacks the second, refined self-consistent run, so their difference is less sure. That matters more in this crystal. In the transmission's longer slab r²SCAN leaves a force of 0.11 eV/Å on a relaxed atom. In r²SCAN, PBEsol and LAK: a crystal has few channels. ", "r²SCAN": -0.9, "PBEsol": -1.0, "LAK": -1.5}, {"member": "B in place of Si", "note": "The clean boundary has 14.8 fΩ m² in r²SCAN. In r²SCAN and PBEsol and LAK this cell or the clean one lacks the second, refined self-consistent run, so their difference is less sure. That matters more in this crystal. In the transmission's longer slab r²SCAN leaves a force of 0.11 eV/Å on a relaxed atom. In r²SCAN, PBEsol and LAK: a crystal has few channels. ", "r²SCAN": 5.0, "PBEsol": 3.5, "LAK": 7.6}, {"member": "Cl in place of Mo", "note": "The clean boundary has 14.8 fΩ m² in r²SCAN. In r²SCAN and PBEsol and LAK this cell or the clean one lacks the second, refined self-consistent run, so their difference is less sure. That matters more in this crystal. In the transmission's longer slab r²SCAN leaves a force of 0.11 eV/Å on a relaxed atom. In r²SCAN, PBEsol and LAK: a crystal has few channels. ", "r²SCAN": 6.0, "PBEsol": 4.8, "LAK": 6.3}, {"member": "Cl in place of Si", "note": "The clean boundary has 14.8 fΩ m² in r²SCAN. In r²SCAN and PBEsol and LAK this cell or the clean one lacks the second, refined self-consistent run, so their difference is less sure. That matters more in this crystal. In the transmission's longer slab r²SCAN leaves a force of 0.11 eV/Å on a relaxed atom. In r²SCAN, PBEsol and LAK: a crystal has few channels. ", "r²SCAN": 2.4, "PBEsol": 2.3, "LAK": 3.1}, {"member": "Co in place of Mo", "note": "The clean boundary has 14.8 fΩ m² in r²SCAN. In r²SCAN and PBEsol and LAK this cell or the clean one lacks the second, refined self-consistent run, so their difference is less sure. That matters more in this crystal. In the transmission's longer slab r²SCAN leaves a force of 0.11 eV/Å on a relaxed atom. In r²SCAN, PBEsol and LAK: a crystal has few channels. ", "r²SCAN": 1.8, "PBEsol": 1.8, "LAK": 2.0}, {"member": "Co in place of Si", "r²SCAN": 17.4, "PBEsol": 21.3, "LDA": 22.0}, {"member": "Cu in place of Mo", "note": "The clean boundary has 14.8 fΩ m² in r²SCAN. The methods differ by more than twofold on what the guest adds, so its size is unsettled. In r²SCAN and PBEsol and LAK this cell or the clean one lacks the second, refined self-consistent run, so their difference is less sure. That matters more in this crystal. In the transmission's longer slab r²SCAN leaves a force of 0.11 eV/Å on a relaxed atom. In r²SCAN, PBEsol and LAK: a crystal has few channels. ", "r²SCAN": -2.4, "PBEsol": -2.8, "LAK": -1.6}, {"member": "Cu in place of Si", "note": "The clean boundary has 14.8 fΩ m² in r²SCAN. In r²SCAN and PBEsol and LAK this cell or the clean one lacks the second, refined self-consistent run, so their difference is less sure. That matters more in this crystal. In the transmission's longer slab r²SCAN leaves a force of 0.11 eV/Å on a relaxed atom. In r²SCAN, PBEsol and LAK: a crystal has few channels. ", "r²SCAN": 14.9, "PBEsol": 11.5, "LAK": 20.5}, {"member": "F as an interstitial", "note": "The clean boundary has 14.8 fΩ m² in r²SCAN. In r²SCAN and PBEsol and LAK this cell or the clean one lacks the second, refined self-consistent run, so their difference is less sure. That matters more in this crystal. In the transmission's longer slab r²SCAN leaves a force of 0.11 eV/Å on a relaxed atom. In r²SCAN, PBEsol and LAK: a crystal has few channels. ", "r²SCAN": -5.8, "PBEsol": -5.5, "LAK": -6.3}, {"member": "H as an interstitial", "note": "The clean boundary has 14.8 fΩ m² in r²SCAN. In r²SCAN and PBEsol and LAK this cell or the clean one lacks the second, refined self-consistent run, so their difference is less sure. That matters more in this crystal. In the transmission's longer slab r²SCAN leaves a force of 0.11 eV/Å on a relaxed atom. In r²SCAN, PBEsol and LAK: a crystal has few channels. ", "r²SCAN": -3.6, "PBEsol": -3.2, "LAK": -3.6}, {"member": "Mg in place of Mo", "note": "The clean boundary has 14.8 fΩ m² in r²SCAN. The methods differ by more than twofold on what the guest adds, so its size is unsettled. In r²SCAN and PBEsol and LAK this cell or the clean one lacks the second, refined self-consistent run, so their difference is less sure. That matters more in this crystal. In the transmission's longer slab r²SCAN leaves a force of 0.11 eV/Å on a relaxed atom. In r²SCAN, PBEsol and LAK: a crystal has few channels. ", "r²SCAN": -0.3, "PBEsol": -1.0, "LAK": 0.1}, {"member": "Mg in place of Si", "note": "The clean boundary has 14.8 fΩ m² in r²SCAN. The methods differ by more than twofold on what the guest adds, so its size is unsettled. In r²SCAN and PBEsol and LAK this cell or the clean one lacks the second, refined self-consistent run, so their difference is less sure. That matters more in this crystal. In the transmission's longer slab r²SCAN leaves a force of 0.11 eV/Å on a relaxed atom. In r²SCAN, PBEsol and LAK: a crystal has few channels. ", "r²SCAN": 2.5, "PBEsol": 0.4, "LAK": 5.3}, {"member": "Mn in place of Mo", "r²SCAN": 3.0, "PBEsol": 1.1, "LDA": 1.1}, {"member": "Mn in place of Si", "r²SCAN": 10.6, "PBEsol": 9.3, "LDA": 5.0}, {"member": "Mo in place of Si", "note": "The clean boundary has 14.8 fΩ m² in r²SCAN. In r²SCAN and PBEsol and LAK this cell or the clean one lacks the second, refined self-consistent run, so their difference is less sure. That matters more in this crystal. In the transmission's longer slab r²SCAN leaves a force of 0.11 eV/Å on a relaxed atom. In r²SCAN, PBEsol and LAK: a crystal has few channels. ", "r²SCAN": -4.6, "PBEsol": -4.9, "LAK": -4.3}, {"member": "N as an interstitial", "note": "The clean boundary has 14.8 fΩ m² in r²SCAN. In r²SCAN and PBEsol and LAK this cell or the clean one lacks the second, refined self-consistent run, so their difference is less sure. That matters more in this crystal. In the transmission's longer slab r²SCAN leaves a force of 0.11 eV/Å on a relaxed atom. In r²SCAN, PBEsol and LAK: a crystal has few channels. ", "r²SCAN": 18.7, "PBEsol": 15.3, "LAK": 22.5}, {"member": "Ni in place of Mo", "note": "The clean boundary has 14.8 fΩ m² in r²SCAN. The methods differ by more than twofold on what the guest adds, so its size is unsettled. In r²SCAN and PBEsol and LAK this cell or the clean one lacks the second, refined self-consistent run, so their difference is less sure. That matters more in this crystal. In the transmission's longer slab r²SCAN leaves a force of 0.11 eV/Å on a relaxed atom. In r²SCAN, PBEsol and LAK: a crystal has few channels. ", "r²SCAN": 2.6, "PBEsol": 0.7, "LAK": 5.0}, {"member": "Ni in place of Si", "note": "The clean boundary has 14.8 fΩ m² in r²SCAN. In r²SCAN and PBEsol and LAK this cell or the clean one lacks the second, refined self-consistent run, so their difference is less sure. That matters more in this crystal. In the transmission's longer slab r²SCAN leaves a force of 0.11 eV/Å on a relaxed atom. In r²SCAN, PBEsol and LAK: a crystal has few channels. ", "r²SCAN": 32.1, "PBEsol": 20.8, "LAK": 47.4}, {"member": "O as an interstitial", "note": "The clean boundary has 14.8 fΩ m² in r²SCAN. In r²SCAN and PBEsol and LAK this cell or the clean one lacks the second, refined self-consistent run, so their difference is less sure. That matters more in this crystal. In the transmission's longer slab r²SCAN leaves a force of 0.11 eV/Å on a relaxed atom. In r²SCAN, PBEsol and LAK: a crystal has few channels. ", "r²SCAN": -4.4, "PBEsol": -4.6, "LAK": -3.7}, {"member": "P in place of Mo", "note": "The clean boundary has 14.8 fΩ m² in r²SCAN. In r²SCAN and PBEsol and LAK this cell or the clean one lacks the second, refined self-consistent run, so their difference is less sure. That matters more in this crystal. In the transmission's longer slab r²SCAN leaves a force of 0.11 eV/Å on a relaxed atom. In r²SCAN, PBEsol and LAK: a crystal has few channels. ", "r²SCAN": 8.4, "PBEsol": 6.5, "LAK": 10.5}, {"member": "P in place of Si", "note": "The clean boundary has 14.8 fΩ m² in r²SCAN. In r²SCAN and PBEsol and LAK this cell or the clean one lacks the second, refined self-consistent run, so their difference is less sure. That matters more in this crystal. In the transmission's longer slab r²SCAN leaves a force of 0.10 eV/Å on a relaxed atom. In r²SCAN, PBEsol and LAK: a crystal has few channels. ", "r²SCAN": -3.7, "PBEsol": -3.7, "LAK": -3.4}, {"member": "Ru in place of Mo", "note": "The clean boundary has 14.8 fΩ m² in r²SCAN. The methods differ by more than twofold on what the guest adds, so its size is unsettled. In r²SCAN and PBEsol and LAK this cell or the clean one lacks the second, refined self-consistent run, so their difference is less sure. That matters more in this crystal. In the transmission's longer slab r²SCAN leaves a force of 0.12 eV/Å on a relaxed atom. In r²SCAN, PBEsol and LAK: a crystal has few channels. ", "r²SCAN": 2.4, "PBEsol": 1.3, "LAK": 3.8}, {"member": "Ru in place of Si", "note": "The clean boundary has 14.8 fΩ m² in r²SCAN. In r²SCAN and PBEsol and LAK this cell or the clean one lacks the second, refined self-consistent run, so their difference is less sure. That matters more in this crystal. In the transmission's longer slab r²SCAN leaves a force of 0.11 eV/Å on a relaxed atom. In r²SCAN, PBEsol and LAK: a crystal has few channels. ", "r²SCAN": 29.6, "PBEsol": 24.8, "LAK": 31.7}, {"member": "S in place of Mo", "note": "The clean boundary has 14.8 fΩ m² in r²SCAN. In r²SCAN and PBEsol and LAK this cell or the clean one lacks the second, refined self-consistent run, so their difference is less sure. That matters more in this crystal. In the transmission's longer slab r²SCAN leaves a force of 0.11 eV/Å on a relaxed atom. In r²SCAN, PBEsol and LAK: a crystal has few channels. ", "r²SCAN": 6.3, "PBEsol": 4.5, "LAK": 8.3}, {"member": "S in place of Si", "note": "The clean boundary has 14.8 fΩ m² in r²SCAN. The methods differ by more than twofold on what the guest adds, so its size is unsettled. In r²SCAN and PBEsol and LAK this cell or the clean one lacks the second, refined self-consistent run, so their difference is less sure. That matters more in this crystal. In the transmission's longer slab r²SCAN leaves a force of 0.11 eV/Å on a relaxed atom. In r²SCAN, PBEsol and LAK: a crystal has few channels. ", "r²SCAN": 0.6, "PBEsol": -0.1, "LAK": 1.5}, {"member": "Si in place of Mo", "note": "The clean boundary has 14.8 fΩ m² in r²SCAN. In r²SCAN and PBEsol and LAK this cell or the clean one lacks the second, refined self-consistent run, so their difference is less sure. That matters more in this crystal. In the transmission's longer slab r²SCAN leaves a force of 0.11 eV/Å on a relaxed atom. In r²SCAN, PBEsol and LAK: a crystal has few channels. ", "r²SCAN": 7.5, "PBEsol": 6.5, "LAK": 8.1}, {"member": "Sn in place of Mo", "note": "The clean boundary has 14.8 fΩ m² in r²SCAN. In r²SCAN and PBEsol and LAK this cell or the clean one lacks the second, refined self-consistent run, so their difference is less sure. That matters more in this crystal. In the transmission's longer slab r²SCAN leaves a force of 0.11 eV/Å on a relaxed atom. In r²SCAN, PBEsol and LAK: a crystal has few channels. ", "r²SCAN": -5.2, "PBEsol": -4.7, "LAK": -5.6}, {"member": "Sn in place of Si", "note": "The clean boundary has 14.8 fΩ m² in r²SCAN. In r²SCAN and PBEsol and LAK this cell or the clean one lacks the second, refined self-consistent run, so their difference is less sure. That matters more in this crystal. In the transmission's longer slab r²SCAN leaves a force of 0.10 eV/Å on a relaxed atom. In r²SCAN, PBEsol and LAK: a crystal has few channels. ", "r²SCAN": -3.8, "PBEsol": -4.1, "LAK": -3.4}, {"member": "Ta in place of Mo", "note": "The clean boundary has 14.8 fΩ m² in r²SCAN. In r²SCAN and PBEsol and LAK this cell or the clean one lacks the second, refined self-consistent run, so their difference is less sure. That matters more in this crystal. In the transmission's longer slab r²SCAN leaves a force of 0.11 eV/Å on a relaxed atom. In r²SCAN, PBEsol and LAK: a crystal has few channels. ", "r²SCAN": 6.1, "PBEsol": 4.8, "LAK": 8.5}, {"member": "Ta in place of Si", "note": "The clean boundary has 14.8 fΩ m² in r²SCAN. The methods differ by more than twofold on what the guest adds, so its size is unsettled. In r²SCAN and PBEsol and LAK this cell or the clean one lacks the second, refined self-consistent run, so their difference is less sure. That matters more in this crystal. In the transmission's longer slab r²SCAN leaves a force of 0.11 eV/Å on a relaxed atom. In r²SCAN, PBEsol and LAK: a crystal has few channels. ", "r²SCAN": -1.8, "PBEsol": -2.2, "LAK": -1.2}, {"member": "Ti in place of Mo", "note": "The clean boundary has 14.8 fΩ m² in r²SCAN. In r²SCAN and PBEsol and LAK this cell or the clean one lacks the second, refined self-consistent run, so their difference is less sure. That matters more in this crystal. In the transmission's longer slab r²SCAN leaves a force of 0.11 eV/Å on a relaxed atom. In r²SCAN, PBEsol and LAK: a crystal has few channels. ", "r²SCAN": 18.2, "PBEsol": 14.5, "LAK": 24.0}, {"member": "Ti in place of Si", "note": "The clean boundary has 14.8 fΩ m² in r²SCAN. In r²SCAN and PBEsol and LAK this cell or the clean one lacks the second, refined self-consistent run, so their difference is less sure. That matters more in this crystal. In the transmission's longer slab r²SCAN leaves a force of 0.10 eV/Å on a relaxed atom. In r²SCAN, PBEsol and LAK: a crystal has few channels. ", "r²SCAN": -1.9, "PBEsol": -2.5, "LAK": -1.5}, {"member": "W in place of Mo", "note": "The clean boundary has 14.8 fΩ m² in r²SCAN. In r²SCAN the guest hardly binds to this boundary, if at all, so it wouldn't gather there. Its site lies 0.0 Å from the plane. In r²SCAN and PBEsol and LAK this cell or the clean one lacks the second, refined self-consistent run, so their difference is less sure. That matters more in this crystal. In the transmission's longer slab r²SCAN leaves a force of 0.11 eV/Å on a relaxed atom. In r²SCAN, PBEsol and LAK: a crystal has few channels. ", "r²SCAN": -0.2, "PBEsol": -0.1, "LAK": 0.1}, {"member": "W in place of Si", "note": "The clean boundary has 14.8 fΩ m² in r²SCAN. In r²SCAN and PBEsol and LAK this cell or the clean one lacks the second, refined self-consistent run, so their difference is less sure. That matters more in this crystal. In the transmission's longer slab r²SCAN leaves a force of 0.11 eV/Å on a relaxed atom. In r²SCAN, PBEsol and LAK: a crystal has few channels. ", "r²SCAN": -5.0, "PBEsol": -5.1, "LAK": -5.0}, {"member": "Zn in place of Mo", "note": "The clean boundary has 14.8 fΩ m² in r²SCAN. In r²SCAN and PBEsol and LAK this cell or the clean one lacks the second, refined self-consistent run, so their difference is less sure. That matters more in this crystal. In the transmission's longer slab r²SCAN leaves a force of 0.11 eV/Å on a relaxed atom. In r²SCAN, PBEsol and LAK: a crystal has few channels. ", "r²SCAN": -2.1, "PBEsol": -2.2, "LAK": -2.3}, {"member": "Zn in place of Si", "note": "The clean boundary has 14.8 fΩ m² in r²SCAN. In r²SCAN and PBEsol and LAK this cell or the clean one lacks the second, refined self-consistent run, so their difference is less sure. That matters more in this crystal. In the transmission's longer slab r²SCAN leaves a force of 0.11 eV/Å on a relaxed atom. In r²SCAN, PBEsol and LAK: a crystal has few channels. ", "r²SCAN": 10.7, "PBEsol": 8.2, "LAK": 14.9}], "agreement": {"margin": 0.44, "PBEsol against r²SCAN": {"on_each_member's_sign": {"agree": 36, "disagree": 0, "too_close_to_tell": 4}, "on_each_pair's_order": {"agree": 725, "disagree": 10, "too_close_to_tell": 45}, "mean_difference": -1.12, "mean_absolute_difference_as_percent_of_the_mean_size": 21.4, "mean_absolute_difference_in_changes_between_members_as_percent_of_their_mean_size": 20.9}, "LAK against r²SCAN": {"on_each_member's_sign": {"agree": 35, "disagree": 0, "too_close_to_tell": 2}, "on_each_pair's_order": {"agree": 623, "disagree": 4, "too_close_to_tell": 39}, "mean_difference": 1.6, "mean_absolute_difference_as_percent_of_the_mean_size": 27.1, "mean_absolute_difference_in_changes_between_members_as_percent_of_their_mean_size": 25.2}, "LDA against r²SCAN": {"on_each_member's_sign": {"agree": 3, "disagree": 0}, "on_each_pair's_order": {"agree": 3, "disagree": 0}, "mean_difference": -0.967, "mean_absolute_difference_as_percent_of_the_mean_size": 39.0, "mean_absolute_difference_in_changes_between_members_as_percent_of_their_mean_size": 70.8}}}, {"quantity": "the added specific resistance at 2.44 guests per nm², in fΩ m²", "methods_and_checks": [{"for": ["Ag in place of Mo", "Al in place of Mo", "Al in place of Si", "B as an interstitial", "Cl in place of Mo", "Cl in place of Si", "Co in place of Mo", "Cu in place of Mo", "Cu in place of Si", "H as an interstitial", "Mg in place of Mo", "N as an interstitial", "Ni in place of Mo", "P in place of Mo", "Ru in place of Mo", "S in place of Mo", "S in place of Si", "Si in place of Mo", "Sn in place of Mo", "Ta in place of Mo", "Ti in place of Mo", "W in place of Mo", "Zn in place of Mo", "Zn in place of Si"], "about": "Landauer transmission from plane-wave DFT, in r²SCAN, PBEsol and LAK (the meta-GGA of Lebeda, Aschebrock and Kümmel), across one flat, ordered boundary that r²SCAN relaxed from potentials' proposals. The resistance leaves out the perfect crystals' ballistic one. We found no usable measurement of what a known amount of an impurity adds to a boundary's resistance. On elemental metals' clean boundaries this method missed its lab check, as in earlier studies, since real polycrystals resisted up to several times as much. The guests are an ordered array, relaxed from the lowest site that a dilute search found."}, {"for": ["Mn in place of Mo"], "about": "The resistance leaves out the perfect crystals' ballistic one. We found no usable measurement of what a known amount of an impurity adds to a boundary's resistance. On elemental metals' clean boundaries this method missed its lab check, as in earlier studies, since real polycrystals resisted up to several times as much. The guests are an ordered array, relaxed from the lowest site that a dilute search found."}], "members": [{"member": "Ag in place of Mo", "note": "The clean boundary has 14.8 fΩ m² in r²SCAN. The methods differ by more than twofold on what the guest adds, so its size is unsettled. In r²SCAN and PBEsol and LAK this cell or the clean one lacks the second, refined self-consistent run, so their difference is less sure. That matters more in this crystal. In the transmission's longer slab r²SCAN leaves a force of 0.10 eV/Å on a relaxed atom. In r²SCAN, PBEsol and LAK: a crystal has few channels. ", "r²SCAN": -3.0, "PBEsol": -3.5, "LAK": -2.1}, {"member": "Al in place of Mo", "note": "The clean boundary has 14.8 fΩ m² in r²SCAN. In r²SCAN and PBEsol and LAK this cell or the clean one lacks the second, refined self-consistent run, so their difference is less sure. That matters more in this crystal. In the transmission's longer slab r²SCAN leaves a force of 0.11 eV/Å on a relaxed atom. In r²SCAN, PBEsol and LAK: a crystal has few channels. ", "r²SCAN": 3.3, "PBEsol": 2.6, "LAK": 4.8}, {"member": "Al in place of Si", "note": "The clean boundary has 14.8 fΩ m² in r²SCAN. In r²SCAN and PBEsol and LAK this cell or the clean one lacks the second, refined self-consistent run, so their difference is less sure. That matters more in this crystal. In the transmission's longer slab r²SCAN leaves a force of 0.11 eV/Å on a relaxed atom. In r²SCAN, PBEsol and LAK: a crystal has few channels. ", "r²SCAN": 12.7, "PBEsol": 10.5, "LAK": 16.4}, {"member": "B as an interstitial", "note": "The clean boundary has 14.8 fΩ m² in r²SCAN. In r²SCAN and PBEsol and LAK this cell or the clean one lacks the second, refined self-consistent run, so their difference is less sure. That matters more in this crystal. In the transmission's longer slab r²SCAN leaves a force of 0.12 eV/Å on a relaxed atom. In r²SCAN, PBEsol and LAK: a crystal has few channels. ", "r²SCAN": -2.8, "PBEsol": -3.2, "LAK": -2.2}, {"member": "Cl in place of Mo", "note": "The clean boundary has 14.8 fΩ m² in r²SCAN. In r²SCAN and PBEsol and LAK this cell or the clean one lacks the second, refined self-consistent run, so their difference is less sure. That matters more in this crystal. In the transmission's longer slab r²SCAN leaves a force of 0.12 eV/Å on a relaxed atom. In r²SCAN, PBEsol and LAK: a crystal has few channels. ", "r²SCAN": -1.4, "PBEsol": -1.3, "LAK": -1.8}, {"member": "Cl in place of Si", "note": "The clean boundary has 14.8 fΩ m² in r²SCAN. In r²SCAN and PBEsol and LAK this cell or the clean one lacks the second, refined self-consistent run, so their difference is less sure. That matters more in this crystal. In the transmission's longer slab r²SCAN leaves a force of 0.11 eV/Å on a relaxed atom. In r²SCAN, PBEsol and LAK: a crystal has few channels. ", "r²SCAN": 0.4, "PBEsol": 0.5, "LAK": 0.8}, {"member": "Co in place of Mo", "note": "The clean boundary has 14.8 fΩ m² in r²SCAN. The methods differ by more than twofold on what the guest adds, so its size is unsettled. In r²SCAN and PBEsol and LAK this cell or the clean one lacks the second, refined self-consistent run, so their difference is less sure. That matters more in this crystal. In the transmission's longer slab r²SCAN leaves a force of 0.11 eV/Å on a relaxed atom. In r²SCAN, PBEsol and LAK: a crystal has few channels. ", "r²SCAN": 1.2, "PBEsol": 0.4, "LAK": 2.6}, {"member": "Cu in place of Mo", "note": "The clean boundary has 14.8 fΩ m² in r²SCAN. The methods differ by more than twofold on what the guest adds, so its size is unsettled. In r²SCAN and PBEsol and LAK this cell or the clean one lacks the second, refined self-consistent run, so their difference is less sure. That matters more in this crystal. In the transmission's longer slab r²SCAN leaves a force of 0.11 eV/Å on a relaxed atom. In r²SCAN, PBEsol and LAK: a crystal has few channels. ", "r²SCAN": 5.9, "PBEsol": 3.2, "LAK": 8.4}, {"member": "Cu in place of Si", "note": "The clean boundary has 14.8 fΩ m² in r²SCAN. In r²SCAN and PBEsol and LAK this cell or the clean one lacks the second, refined self-consistent run, so their difference is less sure. That matters more in this crystal. In the transmission's longer slab r²SCAN leaves a force of 0.11 eV/Å on a relaxed atom. In r²SCAN, PBEsol and LAK: a crystal has few channels. ", "r²SCAN": 9.9, "PBEsol": 9.1, "LAK": 11.4}, {"member": "H as an interstitial", "note": "The clean boundary has 14.8 fΩ m² in r²SCAN. In r²SCAN and PBEsol and LAK this cell or the clean one lacks the second, refined self-consistent run, so their difference is less sure. That matters more in this crystal. In the transmission's longer slab r²SCAN leaves a force of 0.10 eV/Å on a relaxed atom. In r²SCAN, PBEsol and LAK: a crystal has few channels. ", "r²SCAN": -3.7, "PBEsol": -4.1, "LAK": -2.7}, {"member": "Mg in place of Mo", "note": "The clean boundary has 14.8 fΩ m² in r²SCAN. In r²SCAN and PBEsol and LAK this cell or the clean one lacks the second, refined self-consistent run, so their difference is less sure. That matters more in this crystal. In the transmission's longer slab r²SCAN leaves a force of 0.11 eV/Å on a relaxed atom. In r²SCAN, PBEsol and LAK: a crystal has few channels. ", "r²SCAN": -3.0, "PBEsol": -2.3, "LAK": -3.9}, {"member": "Mn in place of Mo", "r²SCAN": 8.5, "PBEsol": 8.0, "LDA": 6.6}, {"member": "N as an interstitial", "note": "The clean boundary has 14.8 fΩ m² in r²SCAN. In r²SCAN and PBEsol and LAK this cell or the clean one lacks the second, refined self-consistent run, so their difference is less sure. That matters more in this crystal. In the transmission's longer slab r²SCAN leaves a force of 0.11 eV/Å on a relaxed atom. In r²SCAN, PBEsol and LAK: a crystal has few channels. ", "r²SCAN": 13.8, "PBEsol": 13.9, "LAK": 13.7}, {"member": "Ni in place of Mo", "note": "The clean boundary has 14.8 fΩ m² in r²SCAN. In r²SCAN and PBEsol and LAK this cell or the clean one lacks the second, refined self-consistent run, so their difference is less sure. That matters more in this crystal. In the transmission's longer slab r²SCAN leaves a force of 0.11 eV/Å on a relaxed atom. In r²SCAN, PBEsol and LAK: a crystal has few channels. ", "r²SCAN": 18.4, "PBEsol": 14.4, "LAK": 23.1}, {"member": "P in place of Mo", "note": "The clean boundary has 14.8 fΩ m² in r²SCAN. In r²SCAN and PBEsol and LAK this cell or the clean one lacks the second, refined self-consistent run, so their difference is less sure. That matters more in this crystal. In the transmission's longer slab r²SCAN leaves a force of 0.11 eV/Å on a relaxed atom. In r²SCAN, PBEsol and LAK: a crystal has few channels. ", "r²SCAN": 11.9, "PBEsol": 10.8, "LAK": 13.7}, {"member": "Ru in place of Mo", "note": "The clean boundary has 14.8 fΩ m² in r²SCAN. In r²SCAN and PBEsol and LAK this cell or the clean one lacks the second, refined self-consistent run, so their difference is less sure. That matters more in this crystal. In the transmission's longer slab r²SCAN leaves a force of 0.12 eV/Å on a relaxed atom. In r²SCAN, PBEsol and LAK: a crystal has few channels. ", "r²SCAN": 19.4, "PBEsol": 15.5, "LAK": 22.4}, {"member": "S in place of Mo", "note": "The clean boundary has 14.8 fΩ m² in r²SCAN. The methods differ by more than twofold on what the guest adds, so its size is unsettled. In r²SCAN and PBEsol and LAK this cell or the clean one lacks the second, refined self-consistent run, so their difference is less sure. That matters more in this crystal. In the transmission's longer slab r²SCAN leaves a force of 0.11 eV/Å on a relaxed atom. In r²SCAN, PBEsol and LAK: a crystal has few channels. ", "r²SCAN": -0.5, "PBEsol": -1.6, "LAK": 0.0}, {"member": "S in place of Si", "note": "The clean boundary has 14.8 fΩ m² in r²SCAN. The methods differ by more than twofold on what the guest adds, so its size is unsettled. In r²SCAN and PBEsol and LAK this cell or the clean one lacks the second, refined self-consistent run, so their difference is less sure. That matters more in this crystal. In the transmission's longer slab r²SCAN leaves a force of 0.11 eV/Å on a relaxed atom. In r²SCAN, PBEsol and LAK: a crystal has few channels. ", "r²SCAN": -0.5, "PBEsol": -1.3, "LAK": 0.7}, {"member": "Si in place of Mo", "note": "The clean boundary has 14.8 fΩ m² in r²SCAN. In r²SCAN and PBEsol and LAK this cell or the clean one lacks the second, refined self-consistent run, so their difference is less sure. That matters more in this crystal. In the transmission's longer slab r²SCAN leaves a force of 0.11 eV/Å on a relaxed atom. In r²SCAN, PBEsol and LAK: a crystal has few channels. ", "r²SCAN": -3.4, "PBEsol": -2.6, "LAK": -4.4}, {"member": "Sn in place of Mo", "note": "The clean boundary has 14.8 fΩ m² in r²SCAN. In r²SCAN and PBEsol and LAK this cell or the clean one lacks the second, refined self-consistent run, so their difference is less sure. That matters more in this crystal. In the transmission's longer slab r²SCAN leaves a force of 0.11 eV/Å on a relaxed atom. In r²SCAN, PBEsol and LAK: a crystal has few channels. ", "r²SCAN": -4.5, "PBEsol": -3.3, "LAK": -4.4}, {"member": "Ta in place of Mo", "note": "The clean boundary has 14.8 fΩ m² in r²SCAN. In r²SCAN and PBEsol and LAK this cell or the clean one lacks the second, refined self-consistent run, so their difference is less sure. That matters more in this crystal. In the transmission's longer slab r²SCAN leaves a force of 0.11 eV/Å on a relaxed atom. In r²SCAN, PBEsol and LAK: a crystal has few channels. ", "r²SCAN": 17.6, "PBEsol": 14.4, "LAK": 22.6}, {"member": "Ti in place of Mo", "note": "The clean boundary has 14.8 fΩ m² in r²SCAN. In r²SCAN and PBEsol and LAK this cell or the clean one lacks the second, refined self-consistent run, so their difference is less sure. That matters more in this crystal. In the transmission's longer slab r²SCAN leaves a force of 0.11 eV/Å on a relaxed atom. In r²SCAN, PBEsol and LAK: a crystal has few channels. ", "r²SCAN": 12.2, "PBEsol": 12.3, "LAK": 13.5}, {"member": "W in place of Mo", "note": "The clean boundary has 14.8 fΩ m² in r²SCAN. In r²SCAN the guest hardly binds to this boundary, if at all, so it wouldn't gather there. Its site lies 0.0 Å from the plane. In r²SCAN and PBEsol and LAK this cell or the clean one lacks the second, refined self-consistent run, so their difference is less sure. That matters more in this crystal. In the transmission's longer slab r²SCAN leaves a force of 0.11 eV/Å on a relaxed atom. In r²SCAN, PBEsol and LAK: a crystal has few channels. ", "r²SCAN": 0.1, "PBEsol": -0.1, "LAK": 0.5}, {"member": "Zn in place of Mo", "note": "The clean boundary has 14.8 fΩ m² in r²SCAN. In r²SCAN and PBEsol and LAK this cell or the clean one lacks the second, refined self-consistent run, so their difference is less sure. That matters more in this crystal. In the transmission's longer slab r²SCAN leaves a force of 0.11 eV/Å on a relaxed atom. In r²SCAN, PBEsol and LAK: a crystal has few channels. ", "r²SCAN": -7.7, "PBEsol": -5.7, "LAK": -9.4}, {"member": "Zn in place of Si", "note": "The clean boundary has 14.8 fΩ m² in r²SCAN. In r²SCAN and PBEsol and LAK this cell or the clean one lacks the second, refined self-consistent run, so their difference is less sure. That matters more in this crystal. In the transmission's longer slab r²SCAN leaves a force of 0.11 eV/Å on a relaxed atom. In r²SCAN, PBEsol and LAK: a crystal has few channels. ", "r²SCAN": 31.9, "PBEsol": 28.3, "LAK": 38.8}], "agreement": {"margin": 0.44, "PBEsol against r²SCAN": {"on_each_member's_sign": {"agree": 22, "disagree": 0, "too_close_to_tell": 3}, "on_each_pair's_order": {"agree": 281, "disagree": 3, "too_close_to_tell": 16}, "mean_difference": -0.872, "mean_absolute_difference_as_percent_of_the_mean_size": 16.2, "mean_absolute_difference_in_changes_between_members_as_percent_of_their_mean_size": 16.1}, "LAK against r²SCAN": {"on_each_member's_sign": {"agree": 20, "disagree": 1, "too_close_to_tell": 3}, "on_each_pair's_order": {"agree": 256, "disagree": 3, "too_close_to_tell": 17}, "mean_difference": 1.43, "mean_absolute_difference_as_percent_of_the_mean_size": 22.5, "mean_absolute_difference_in_changes_between_members_as_percent_of_their_mean_size": 20.2}}}, {"quantity": "the added specific resistance at 4.89 guests per nm², in fΩ m²", "methods_and_checks": [{"for": ["Ag in place of Mo", "Al in place of Mo", "Al in place of Si", "B as an interstitial", "Cl in place of Mo", "Cl in place of Si", "Co in place of Mo", "Cu in place of Mo", "Cu in place of Si", "H as an interstitial", "Mg in place of Mo", "N as an interstitial", "Ni in place of Mo", "P in place of Mo", "Ru in place of Mo", "S in place of Mo", "S in place of Si", "Si in place of Mo", "Sn in place of Mo", "Ta in place of Mo", "Ti in place of Mo", "W in place of Mo", "Zn in place of Mo", "Zn in place of Si"], "about": "Landauer transmission from plane-wave DFT, in r²SCAN, PBEsol and LAK (the meta-GGA of Lebeda, Aschebrock and Kümmel), across one flat, ordered boundary that r²SCAN relaxed from potentials' proposals. The resistance leaves out the perfect crystals' ballistic one. We found no usable measurement of what a known amount of an impurity adds to a boundary's resistance. On elemental metals' clean boundaries this method missed its lab check, as in earlier studies, since real polycrystals resisted up to several times as much. The guests are an ordered array, relaxed from the lowest site that a dilute search found."}, {"for": ["Mn in place of Mo"], "about": "The resistance leaves out the perfect crystals' ballistic one. We found no usable measurement of what a known amount of an impurity adds to a boundary's resistance. On elemental metals' clean boundaries this method missed its lab check, as in earlier studies, since real polycrystals resisted up to several times as much. The guests are an ordered array, relaxed from the lowest site that a dilute search found."}], "members": [{"member": "Ag in place of Mo", "note": "The clean boundary has 14.8 fΩ m² in r²SCAN. From its start at the searched site the grains slid by 1.3 Å, and neighbours' distances changed by up to 1.1 Å. So the boundary has changed its form, and the added resistance includes that. In the transmission's longer slab r²SCAN leaves a force of 0.11 eV/Å on a relaxed atom. In r²SCAN, PBEsol and LAK: a crystal has few channels. ", "r²SCAN": 37.7, "PBEsol": 31.4, "LAK": 45.7}, {"member": "Al in place of Mo", "note": "The clean boundary has 14.8 fΩ m² in r²SCAN. In the transmission's longer slab r²SCAN leaves a force of 0.11 eV/Å on a relaxed atom. In r²SCAN: the program didn't reach its target for the k-points. In r²SCAN, PBEsol and LAK: a crystal has few channels. ", "r²SCAN": -3.3, "PBEsol": -2.1, "LAK": -4.1}, {"member": "Al in place of Si", "note": "The clean boundary has 14.8 fΩ m² in r²SCAN. In the transmission's longer slab r²SCAN leaves a force of 0.11 eV/Å on a relaxed atom. In r²SCAN, PBEsol and LAK: a crystal has few channels. ", "r²SCAN": 34.6, "PBEsol": 32.8, "LAK": 39.5}, {"member": "B as an interstitial", "note": "The clean boundary has 14.8 fΩ m² in r²SCAN. The methods differ by more than twofold on what the guest adds, so its size is unsettled. In the transmission's longer slab r²SCAN leaves a force of 0.13 eV/Å on a relaxed atom. In r²SCAN, PBEsol and LAK: a crystal has few channels. ", "r²SCAN": -2.0, "PBEsol": -3.2, "LAK": -0.8}, {"member": "Cl in place of Mo", "note": "The clean boundary has 14.8 fΩ m² in r²SCAN. From its start at the searched site the grains slid by 1.6 Å, and neighbours' distances changed by up to 1.4 Å. So the boundary has changed its form, and the added resistance includes that. In the transmission's longer slab r²SCAN leaves a force of 0.12 eV/Å on a relaxed atom. In r²SCAN, PBEsol and LAK: a crystal has few channels. ", "r²SCAN": 53.5, "PBEsol": 41.7, "LAK": 73.9}, {"member": "Cl in place of Si", "note": "The clean boundary has 14.8 fΩ m² in r²SCAN. In the transmission's longer slab r²SCAN leaves a force of 0.12 eV/Å on a relaxed atom. In r²SCAN, PBEsol and LAK: a crystal has few channels. ", "r²SCAN": 4.4, "PBEsol": 4.2, "LAK": 5.5}, {"member": "Co in place of Mo", "note": "The clean boundary has 14.8 fΩ m² in r²SCAN. The methods differ by more than twofold on what the guest adds, so its size is unsettled. In the transmission's longer slab r²SCAN leaves a force of 0.13 eV/Å on a relaxed atom. In r²SCAN, PBEsol and LAK: a crystal has few channels. ", "r²SCAN": 1.6, "PBEsol": 1.1, "LAK": 3.4}, {"member": "Cu in place of Mo", "note": "The clean boundary has 14.8 fΩ m² in r²SCAN. The methods differ by more than twofold on what the guest adds, so its size is unsettled. In the transmission's longer slab r²SCAN leaves a force of 0.13 eV/Å on a relaxed atom. In r²SCAN, PBEsol and LAK: a crystal has few channels. ", "r²SCAN": 15.9, "PBEsol": 10.0, "LAK": 24.2}, {"member": "Cu in place of Si", "note": "The clean boundary has 14.8 fΩ m² in r²SCAN. In the transmission's longer slab r²SCAN leaves a force of 0.11 eV/Å on a relaxed atom. In r²SCAN, PBEsol and LAK: a crystal has few channels. ", "r²SCAN": 2.5, "PBEsol": 2.0, "LAK": 4.0}, {"member": "H as an interstitial", "note": "The clean boundary has 14.8 fΩ m² in r²SCAN. The methods differ by more than twofold on what the guest adds, so its size is unsettled. In the transmission's longer slab r²SCAN leaves a force of 0.12 eV/Å on a relaxed atom. In r²SCAN, PBEsol and LAK: a crystal has few channels. ", "r²SCAN": -1.4, "PBEsol": -3.0, "LAK": 0.6}, {"member": "Mg in place of Mo", "note": "The clean boundary has 14.8 fΩ m² in r²SCAN. In the transmission's longer slab r²SCAN leaves a force of 0.11 eV/Å on a relaxed atom. In r²SCAN, PBEsol and LAK: a crystal has few channels. ", "r²SCAN": -6.0, "PBEsol": -4.3, "LAK": -6.7}, {"member": "Mn in place of Mo", "r²SCAN": 4.8, "PBEsol": 14.3, "LDA": 13.8}, {"member": "N as an interstitial", "note": "The clean boundary has 14.8 fΩ m² in r²SCAN. From its start at the searched site the grains slid by 1.4 Å, and neighbours' distances changed by up to 1.3 Å. So the boundary has changed its form, and the added resistance includes that. In the transmission's longer slab r²SCAN leaves a force of 0.10 eV/Å on a relaxed atom. In r²SCAN, PBEsol and LAK: a crystal has few channels. ", "r²SCAN": 77.3, "PBEsol": 60.8, "LAK": 95.0}, {"member": "Ni in place of Mo", "note": "The clean boundary has 14.8 fΩ m² in r²SCAN. From its start at the searched site the grains slid by 0.4 Å, and neighbours' distances changed by up to 2.2 Å. So the boundary has changed its form, and the added resistance includes that. In the transmission's longer slab r²SCAN leaves a force of 0.12 eV/Å on a relaxed atom. In r²SCAN, PBEsol and LAK: a crystal has few channels. ", "r²SCAN": 31.5, "PBEsol": 28.9, "LAK": 36.1}, {"member": "P in place of Mo", "note": "The clean boundary has 14.8 fΩ m² in r²SCAN. In the transmission's longer slab r²SCAN leaves a force of 0.11 eV/Å on a relaxed atom. In r²SCAN, PBEsol and LAK: a crystal has few channels. ", "r²SCAN": 9.1, "PBEsol": 8.0, "LAK": 9.7}, {"member": "Ru in place of Mo", "note": "The clean boundary has 14.8 fΩ m² in r²SCAN. The methods differ by more than twofold on what the guest adds, so its size is unsettled. In the transmission's longer slab r²SCAN leaves a force of 0.13 eV/Å on a relaxed atom. In r²SCAN, PBEsol and LAK: a crystal has few channels. ", "r²SCAN": 16.2, "PBEsol": 10.0, "LAK": 24.4}, {"member": "S in place of Mo", "note": "The clean boundary has 14.8 fΩ m² in r²SCAN. The methods differ by more than twofold on what the guest adds, so its size is unsettled. In the transmission's longer slab r²SCAN leaves a force of 0.11 eV/Å on a relaxed atom. In r²SCAN, PBEsol and LAK: a crystal has few channels. ", "r²SCAN": 15.7, "PBEsol": 7.8, "LAK": 26.7}, {"member": "S in place of Si", "note": "The clean boundary has 14.8 fΩ m² in r²SCAN. The methods differ by more than twofold on what the guest adds, so its size is unsettled. In the transmission's longer slab r²SCAN leaves a force of 0.12 eV/Å on a relaxed atom. In r²SCAN, PBEsol and LAK: a crystal has few channels. ", "r²SCAN": -2.9, "PBEsol": -3.5, "LAK": -1.6}, {"member": "Si in place of Mo", "note": "The clean boundary has 14.8 fΩ m² in r²SCAN. In the transmission's longer slab r²SCAN leaves a force of 0.11 eV/Å on a relaxed atom. In r²SCAN: the program didn't reach its target for the k-points. In r²SCAN, PBEsol and LAK: a crystal has few channels. ", "r²SCAN": -6.7, "PBEsol": -5.6, "LAK": -7.7}, {"member": "Sn in place of Mo", "note": "The clean boundary has 14.8 fΩ m² in r²SCAN. From its start at the searched site the grains slid by 0.0 Å, and neighbours' distances changed by up to 0.6 Å. So the boundary has changed its form, and the added resistance includes that. In the transmission's longer slab r²SCAN leaves a force of 0.11 eV/Å on a relaxed atom. In r²SCAN, PBEsol and LAK: a crystal has few channels. ", "r²SCAN": 9.5, "PBEsol": 6.9, "LAK": 11.2}, {"member": "Ta in place of Mo", "note": "The clean boundary has 14.8 fΩ m² in r²SCAN. In the transmission's longer slab r²SCAN leaves a force of 0.11 eV/Å on a relaxed atom. In r²SCAN, PBEsol and LAK: a crystal has few channels. ", "r²SCAN": 32.2, "PBEsol": 29.0, "LAK": 38.3}, {"member": "Ti in place of Mo", "note": "The clean boundary has 14.8 fΩ m² in r²SCAN. In the transmission's longer slab r²SCAN leaves a force of 0.10 eV/Å on a relaxed atom. In r²SCAN, PBEsol and LAK: a crystal has few channels. ", "r²SCAN": 15.7, "PBEsol": 17.4, "LAK": 15.9}, {"member": "W in place of Mo", "note": "The clean boundary has 14.8 fΩ m² in r²SCAN. In r²SCAN the guest hardly binds to this boundary, if at all, so it wouldn't gather there. Its site lies 0.0 Å from the plane. In the transmission's longer slab r²SCAN leaves a force of 0.11 eV/Å on a relaxed atom. In r²SCAN, PBEsol and LAK: a crystal has few channels. ", "r²SCAN": 0.3, "PBEsol": 0.0, "LAK": 0.7}, {"member": "Zn in place of Mo", "note": "The clean boundary has 14.8 fΩ m² in r²SCAN. From its start at the searched site the grains slid by 0.0 Å, and neighbours' distances changed by up to 1.4 Å. So the boundary has changed its form, and the added resistance includes that. The methods differ by more than twofold on what the guest adds, so its size is unsettled. In the transmission's longer slab r²SCAN leaves a force of 0.10 eV/Å on a relaxed atom. In r²SCAN, PBEsol and LAK: a crystal has few channels. ", "r²SCAN": -4.2, "PBEsol": -5.7, "LAK": -2.1}, {"member": "Zn in place of Si", "note": "The clean boundary has 14.8 fΩ m² in r²SCAN. In the transmission's longer slab r²SCAN leaves a force of 0.12 eV/Å on a relaxed atom. In r²SCAN, PBEsol and LAK: a crystal has few channels. ", "r²SCAN": 8.0, "PBEsol": 8.2, "LAK": 8.1}], "agreement": {"margin": 0.44, "PBEsol against r²SCAN": {"on_each_member's_sign": {"agree": 24, "disagree": 0, "too_close_to_tell": 1}, "on_each_pair's_order": {"agree": 274, "disagree": 12, "too_close_to_tell": 14}, "mean_difference": -2.28, "mean_absolute_difference_as_percent_of_the_mean_size": 22.1, "mean_absolute_difference_in_changes_between_members_as_percent_of_their_mean_size": 23.8}, "LAK against r²SCAN": {"on_each_member's_sign": {"agree": 22, "disagree": 1, "too_close_to_tell": 1}, "on_each_pair's_order": {"agree": 267, "disagree": 2, "too_close_to_tell": 7}, "mean_difference": 4.2, "mean_absolute_difference_as_percent_of_the_mean_size": 27.0, "mean_absolute_difference_in_changes_between_members_as_percent_of_their_mean_size": 26.0}}}]}